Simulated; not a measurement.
{"subject": "Diffusion of Ru along the Σ13 (431)[-111] symmetric tilt boundary of Cu (fcc)", "series": ["Solutes and the host's own atoms diffusing along the Σ13 (431)[-111] symmetric tilt boundary of Cu (fcc), in which the moving element changes", "Diffusion of Ru along grain boundaries of Cu (fcc), in which the boundary changes", "Diffusion of Ru along the Σ13 (431)[-111] symmetric tilt boundary of metals, in which the host changes"], "method": "Plane-wave PAW r²SCAN, at a cutoff of 450 eV, with no spin–orbit coupling, zero-point energy, tunnelling or entropy. The periodic cell has 204 sites and one defect, 9.8 Å from its images. Its size is fixed, as are the atoms at its second boundary, 12.2 Å away. The perfect crystal's cell has 108 sites, and meshes that are about as dense. A learned potential proposed the defect's forms and the hops between them, some of several atoms at once, within about 4.5 Å of the boundary. An optimiser of ours then relaxed on r²SCAN's forces the forms that might be lowest, and the forms and saddles of the lowest routes, aiming at 0.03 eV/Å, on 4 k-points and with a Gaussian smearing of 0.25 eV. It passed by those of the host's hops that the potential, corrected by the case's DFT results, put about 0.3 eV or more under their route's top. For some lesser hop it found only a path that stays under the route's top, and no saddle. Hops in which atoms pass from site to site in a ring round the cell were left out. Each relaxed hop was traced from end to end, in steps that move no atom by more than about 1 Å, so a short one may have no points but its ends and its top. No frequencies were calculated. Each energy is a single point on 25 k-points, with a search for lower electronic states, extrapolated from a smearing of 0.15 eV. There the program solves a few k-points and interpolates to the rest, and the search's trials take a coarser mesh. The other methods are such single points on r²SCAN's deciding structures, on 25 k-points, scaled to their own volume of Cu: PBEsol (360 eV, lengths × 0.9964) and RPBE (360 eV, lengths × 1.0269). Lengths, charges and moments are r²SCAN's. A route is a chain of hops that carries Ru on without end, at least partly along the named direction, and its migration barrier is its highest point over that defect's lowest form. A guest and its vacancy or extra atom travel together, within about half the cell's width, so routes on which they part are left out. Each activation energy counts from the lowest state in its own cell, so where the boundary binds the mover it can have a higher one than the crystal and still carry more. An activation energy adds the cost of forming that defect from the lowest state of Ru in the same cell, with the host's atoms taken from or given to the perfect crystal.", "known_errors": "In random cases without a gap, a second search, twice as hard and on another potential, changed the easiest direction's value by 0.03 eV on average (2% of the mean value), and by over 0.1 eV in 4 of 32, and the other direction's by 0.02 eV on average (1% of the mean value), and by over 0.1 eV in 3 of 32. In tests, mostly of metals' grain boundaries, a new search in a cell of about twice the area changed the easiest direction's value by 0.15 eV on average (8% of the mean value), and by over 0.1 eV in 7 of 12, and the other direction's by 0.13 eV on average (6% of the mean value), and by over 0.1 eV in 3 of 11. One ordered boundary or interface at 0 K isn't a real one, which is more disordered and has many routes.", "lab_check": "This sort missed its lab check, of activation energies in metals. Differences between guests in one metal were off by 0.41 eV, or 148% of their measured size. Differences between metals' self-diffusion were off by 0.50 eV, or 54% of their measured size. Most guests' measurements are of the triple product, which includes segregation, and were compared with the route's top over the guest in the perfect crystal. The median of three of our higher-energy boundaries stood for a polycrystal. Each was taken in its easiest direction, though a real polycrystal needs the harder ones too.", "clean_boundary": {"method": "r²SCAN", "crystal": "fcc", "sigma": 13, "disorientation_deg": 27.8, "energy_J_m2": 0.94, "excess_volume_A": 0.28, "work_of_separation_J_m2": 2.81, "roomiest_hole_radius_A": 1.92, "roomiest_hole_radius_in_the_bulk_A": 1.79, "repeat_in_coincidence_cells": 1, "found_by": "A search of 692 trials on interatomic potentials, ranked by the learned PET-MAD, varied the grains' slide, the boundary's number of atoms and its repeat, at the crystal's composition. r²SCAN relaxed the lowest candidates, and this is the lowest of those that ended soundly, or the simplest that ties with it. Another form lies within 3% of its energy."}, "doubts": ["Some of these results are doubtful; see the notes after them."], "in_the_perfect_crystal": [{"defect": "Ru on a site", "searched": {"PET-MAD": {"starts": 5, "forms": 1}, "r²SCAN": {"forms": 1}}, "forms": [{"form": "A", "Ru": {"neighbours_A": {"Cu": [2.55, 2.55, 2.55, 2.55, 2.55, 2.56, 2.56, 2.56, 2.56, 2.56, 2.56, 2.56]}, "next_atom_beyond_those_A": 3.58, "Voronoi_volume_A3": 11.8, "from_the_nearest_Cu_site_A": 0.0, "Bader_charge_e": -0.25, "moment_muB": -0.0}, "over_the_lowest_form_eV": {"r²SCAN": 0.0}}], "lowest_form_over_the_lowest_state_of_Ru_here_eV": {"r²SCAN": 0.0, "PBEsol": 0.0, "RPBE": 0.0}}, {"defect": "Ru in place of Cu, with one Cu vacancy", "searched": {"PET-MAD": {"starts": 20, "forms": 6, "paths": 9}, "r²SCAN": {"forms": 6, "paths": 1}}, "forms": [{"form": "A", "Ru": {"neighbours_A": {"Cu": [2.54, 2.55, 2.55, 2.55, 2.55, 2.55, 2.56, 2.56, 2.56, 2.56, 2.56, 2.56]}, "next_atom_beyond_those_A": 3.56, "Voronoi_volume_A3": 11.8, "from_the_nearest_Cu_site_A": 0.02, "Bader_charge_e": -0.25, "moment_muB": -0.0}, "emptiest_Cu_site_before_it_was_emptied": {"neighbours_A": {"Cu": [2.53, 2.53, 2.53, 2.53, 2.53, 2.53, 2.53, 2.53, 2.53, 2.53, 2.53, 2.53]}, "next_atom_beyond_those_A": 3.58, "Voronoi_volume_A3": 11.4}, "nearest_atom_to_that_site_now_A": 2.48, "Ru_to_that_A": 4.36, "over_the_lowest_form_eV": {"r²SCAN": 0.0}}, {"form": "B", "Ru": {"neighbours_A": {"Cu": [2.55, 2.55, 2.55, 2.56, 2.56, 2.56, 2.56, 2.56, 2.56, 2.56, 2.56, 2.56]}, "next_atom_beyond_those_A": 3.57, "Voronoi_volume_A3": 11.8, "from_the_nearest_Cu_site_A": 0.01, "Bader_charge_e": -0.25, "moment_muB": 0.0}, "emptiest_Cu_site_before_it_was_emptied": {"neighbours_A": {"Cu": [2.53, 2.53, 2.53, 2.53, 2.53, 2.53, 2.53, 2.53, 2.53, 2.53, 2.53, 2.53]}, "next_atom_beyond_those_A": 3.58, "Voronoi_volume_A3": 11.4}, "nearest_atom_to_that_site_now_A": 2.49, "Ru_to_that_A": 5.65, "over_the_lowest_form_eV": {"r²SCAN": 0.05}}, {"form": "C", "Ru": {"neighbours_A": {"Cu": [2.55, 2.55, 2.55, 2.55, 2.56, 2.56, 2.56, 2.56, 2.56, 2.56, 2.56, 2.58]}, "next_atom_beyond_those_A": 3.57, "Voronoi_volume_A3": 11.8, "from_the_nearest_Cu_site_A": 0.01, "Bader_charge_e": -0.25, "moment_muB": -0.0}, "emptiest_Cu_site_before_it_was_emptied": {"neighbours_A": {"Cu": [2.53, 2.53, 2.53, 2.53, 2.53, 2.53, 2.53, 2.53, 2.53, 2.53, 2.53, 2.53]}, "next_atom_beyond_those_A": 3.58, "Voronoi_volume_A3": 11.4}, "nearest_atom_to_that_site_now_A": 2.46, "Ru_to_that_A": 5.04, "over_the_lowest_form_eV": {"r²SCAN": 0.1}}, {"form": "D", "Ru": {"neighbours_A": {"Cu": [2.52, 2.52, 2.52, 2.52, 2.55, 2.55, 2.57, 2.57, 2.58, 2.58, 2.58]}, "next_atom_beyond_those_A": 3.49, "Voronoi_volume_A3": 12.7, "from_the_nearest_Cu_site_A": 0.06, "Bader_charge_e": -0.23, "moment_muB": 0.0}, "emptiest_Cu_site_before_it_was_emptied": {"neighbours_A": {"Cu": [2.53, 2.53, 2.53, 2.53, 2.53, 2.53, 2.53, 2.53, 2.53, 2.53, 2.53, 2.53]}, "next_atom_beyond_those_A": 3.58, "Voronoi_volume_A3": 11.4}, "nearest_atom_to_that_site_now_A": 2.46, "Ru_to_that_A": 2.46, "over_the_lowest_form_eV": {"r²SCAN": 0.13}}], "lowest_form_over_the_lowest_state_of_Ru_here_eV": {"r²SCAN": 1.13, "PBEsol": 1.23, "RPBE": 0.98}, "main_hops": [{"hop": 1, "between_forms": ["D", "D"], "atoms_that_move_A": [["Ru", 2.4]], "Ru_at_the_top": {"neighbours_A": {"Cu": [2.41, 2.41, 2.41, 2.41, 2.73, 2.73, 2.73, 2.73]}, "next_atom_beyond_those_A": 3.28, "Voronoi_volume_A3": 14.8, "Bader_charge_e": -0.03, "moment_muB": 1.37}, "top_over_its_two_ends_eV": {"r²SCAN": [1.14, 1.14]}, "top_over_the_lowest_form_eV": {"r²SCAN": 1.26}}], "lowest_route_in_any_direction": {"hops_in_a_repeat": 5, "repeat_A": 2.53, "highest_hop": 1, "migration_barrier_eV": {"r²SCAN": 1.26, "PBEsol": 1.33, "RPBE": 1.22}}}, {"defect": "Ru as an interstitial, or on a site beside an interstitial Cu atom", "not_calculated": "The learned potential put this defect's forms, and any routes that it found, over 1 eV above another's."}], "at_the_boundary": [{"defect": "Ru on a site", "searched": {"PET-MAD": {"starts": 30, "forms": 14}, "r²SCAN": {"forms": 3}}, "forms": [{"form": "A", "Ru": {"height_A": 0.01, "neighbours_A": {"Cu": [2.52, 2.57, 2.59, 2.59, 2.61, 2.61, 2.65, 2.66, 2.67, 3.07, 3.09, 3.09, 3.1, 3.21, 3.23, 3.28]}, "next_atom_beyond_those_A": 4.05, "Voronoi_volume_A3": 13.9, "from_the_nearest_Cu_site_A": 0.03, "Bader_charge_e": -0.13, "moment_muB": 0.59}, "over_the_lowest_form_eV": {"r²SCAN": 0.0}}, {"form": "B", "Ru": {"height_A": 0.0, "neighbours_A": {"Cu": [2.48, 2.54, 2.58, 2.58, 2.65, 2.66, 2.67, 2.67, 2.68, 2.8, 2.8, 2.81, 2.82]}, "next_atom_beyond_those_A": 3.6, "Voronoi_volume_A3": 13.2, "from_the_nearest_Cu_site_A": 0.07, "Bader_charge_e": -0.15, "moment_muB": 0.85}, "over_the_lowest_form_eV": {"r²SCAN": 0.02}}], "lowest_form_over_the_lowest_state_of_Ru_here_eV": {"r²SCAN": 0.0, "PBEsol": 0.0, "RPBE": 0.0}}, {"defect": "Ru in place of Cu, with one Cu vacancy", "searched": {"PET-MAD": {"starts": 292, "forms": 208, "paths": 505}, "r²SCAN": {"forms": 33, "paths": 19, "further_tops_looked_at": 4}}, "forms": [{"form": "A", "Ru": {"height_A": 0.0, "neighbours_A": {"Cu": [2.49, 2.55, 2.56, 2.57, 2.64, 2.64, 2.66, 2.66, 2.66, 2.76, 2.77, 2.82, 2.83]}, "next_atom_beyond_those_A": 3.74, "Voronoi_volume_A3": 13.0, "from_the_nearest_Cu_site_A": 0.05, "Bader_charge_e": -0.19, "moment_muB": 0.29}, "emptiest_Cu_site_before_it_was_emptied": {"height_A": 0.0, "neighbours_A": {"Cu": [2.29, 2.29, 2.42, 2.42, 2.43, 2.47, 2.49, 2.5, 2.5]}, "next_atom_beyond_those_A": 3.2, "Voronoi_volume_A3": 11.4}, "nearest_atom_to_that_site_now_A": 1.85, "Ru_to_that_A": 3.59, "over_the_lowest_form_eV": {"r²SCAN": 0.0}}, {"form": "B", "Ru": {"height_A": 0.02, "neighbours_A": {"Cu": [2.52, 2.57, 2.6, 2.6, 2.61, 2.61, 2.64, 2.67, 2.68]}, "next_atom_beyond_those_A": 3.01, "Voronoi_volume_A3": 13.9, "from_the_nearest_Cu_site_A": 0.08, "Bader_charge_e": -0.13, "moment_muB": 0.44}, "emptiest_Cu_site_before_it_was_emptied": {"height_A": 0.0, "neighbours_A": {"Cu": [2.29, 2.29, 2.42, 2.42, 2.43, 2.47, 2.49, 2.5, 2.5]}, "next_atom_beyond_those_A": 3.2, "Voronoi_volume_A3": 11.4}, "nearest_atom_to_that_site_now_A": 1.86, "Ru_to_that_A": 4.18, "over_the_lowest_form_eV": {"r²SCAN": 0.01}}, {"form": "C", "Ru": {"height_A": 0.01, "neighbours_A": {"Cu": [2.5, 2.6, 2.6, 2.61, 2.66, 2.66, 2.71, 2.72, 2.75, 2.75, 3.0, 3.01, 3.06, 3.08]}, "next_atom_beyond_those_A": 3.42, "Voronoi_volume_A3": 13.8, "from_the_nearest_Cu_site_A": 0.17, "Bader_charge_e": -0.12, "moment_muB": 1.06}, "emptiest_Cu_site_before_it_was_emptied": {"height_A": 0.0, "neighbours_A": {"Cu": [2.29, 2.29, 2.42, 2.42, 2.43, 2.47, 2.49, 2.5, 2.5]}, "next_atom_beyond_those_A": 3.2, "Voronoi_volume_A3": 11.4}, "nearest_atom_to_that_site_now_A": 1.81, "Ru_to_that_A": 2.33, "over_the_lowest_form_eV": {"r²SCAN": 0.03}}, {"form": "D", "Ru": {"height_A": 0.0, "neighbours_A": {"Cu": [2.49, 2.58, 2.58, 2.59, 2.64, 2.64, 2.66, 2.66, 2.68, 2.79, 2.79, 2.82, 2.84]}, "next_atom_beyond_those_A": 3.58, "Voronoi_volume_A3": 13.1, "from_the_nearest_Cu_site_A": 0.05, "Bader_charge_e": -0.15, "moment_muB": 0.89}, "emptiest_Cu_site_before_it_was_emptied": {"height_A": 0.0, "neighbours_A": {"Cu": [2.29, 2.29, 2.42, 2.42, 2.43, 2.47, 2.49, 2.5, 2.5]}, "next_atom_beyond_those_A": 3.2, "Voronoi_volume_A3": 11.4}, "nearest_atom_to_that_site_now_A": 1.84, "Ru_to_that_A": 4.95, "over_the_lowest_form_eV": {"r²SCAN": 0.08}}, {"form": "E", "Ru": {"height_A": 0.0, "neighbours_A": {"Cu": [2.51, 2.52, 2.52, 2.52, 2.54, 2.54, 2.55, 2.55, 2.57, 2.57, 2.58]}, "next_atom_beyond_those_A": 3.19, "Voronoi_volume_A3": 12.0, "from_the_nearest_Cu_site_A": 0.06, "Bader_charge_e": -0.27, "moment_muB": -0.0}, "emptiest_Cu_site_before_it_was_emptied": {"height_A": 0.0, "neighbours_A": {"Cu": [2.29, 2.29, 2.42, 2.42, 2.43, 2.47, 2.49, 2.5, 2.5]}, "next_atom_beyond_those_A": 3.2, "Voronoi_volume_A3": 11.4}, "nearest_atom_to_that_site_now_A": 1.87, "Ru_to_that_A": 4.39, "over_the_lowest_form_eV": {"r²SCAN": 0.31}}, {"form": "F", "Ru": {"height_A": 2.11, "neighbours_A": {"Cu": [2.36, 2.48, 2.51, 2.53, 2.53, 2.56, 2.56, 2.56, 2.59, 2.68, 2.73, 2.91]}, "next_atom_beyond_those_A": 3.48, "Voronoi_volume_A3": 12.0, "from_the_nearest_Cu_site_A": 0.12, "Bader_charge_e": -0.24, "moment_muB": 0.0}, "emptiest_Cu_site_before_it_was_emptied": {"height_A": 0.0, "neighbours_A": {"Cu": [2.29, 2.29, 2.42, 2.42, 2.43, 2.47, 2.49, 2.5, 2.5]}, "next_atom_beyond_those_A": 3.2, "Voronoi_volume_A3": 11.4}, "nearest_atom_to_that_site_now_A": 1.8, "Ru_to_that_A": 5.53, "over_the_lowest_form_eV": {"r²SCAN": 0.32}}, {"form": "G", "Ru": {"height_A": 1.25, "neighbours_A": {"Cu": [2.58, 2.59, 2.62, 2.63, 2.64, 2.66, 2.7, 2.79, 2.84, 2.85, 2.89, 2.92, 2.99]}, "next_atom_beyond_those_A": 3.4, "Voronoi_volume_A3": 14.6, "from_the_nearest_Cu_site_A": 0.51, "Bader_charge_e": -0.09, "moment_muB": 1.21}, "emptiest_Cu_site_before_it_was_emptied": {"height_A": 1.17, "neighbours_A": {"Cu": [2.33, 2.43, 2.43, 2.45, 2.46, 2.5, 2.54, 2.56, 2.57, 2.61, 2.64]}, "next_atom_beyond_those_A": 3.42, "Voronoi_volume_A3": 11.5}, "nearest_atom_to_that_site_now_A": 2.02, "Ru_to_that_A": 2.05, "over_the_lowest_form_eV": {"r²SCAN": 0.72}}, {"form": "H", "Ru": {"height_A": 1.18, "neighbours_A": {"Cu": [2.4, 2.46, 2.48, 2.51, 2.51, 2.57, 2.61, 2.61, 2.62, 2.63, 2.71]}, "next_atom_beyond_those_A": 3.32, "Voronoi_volume_A3": 12.3, "from_the_nearest_Cu_site_A": 0.11, "Bader_charge_e": -0.23, "moment_muB": -0.0}, "emptiest_Cu_site_before_it_was_emptied": {"height_A": 2.75, "neighbours_A": {"Cu": [2.43, 2.43, 2.51, 2.52, 2.52, 2.53, 2.54, 2.55, 2.56, 2.57, 2.57, 2.8]}, "next_atom_beyond_those_A": 3.54, "Voronoi_volume_A3": 11.6}, "nearest_atom_to_that_site_now_A": 2.15, "Ru_to_that_A": 4.2, "over_the_lowest_form_eV": {"r²SCAN": 1.14}}, {"form": "I", "Ru": {"height_A": 2.15, "neighbours_A": {"Cu": [2.38, 2.44, 2.47, 2.51, 2.58, 2.61, 2.69, 2.69, 2.71, 2.81, 2.93]}, "next_atom_beyond_those_A": 3.08, "Voronoi_volume_A3": 13.7, "from_the_nearest_Cu_site_A": 0.29, "Bader_charge_e": -0.16, "moment_muB": 0.78}, "emptiest_Cu_site_before_it_was_emptied": {"height_A": 3.07, "neighbours_A": {"Cu": [2.46, 2.46, 2.49, 2.5, 2.51, 2.53, 2.55, 2.56, 2.57, 2.58, 2.59]}, "next_atom_beyond_those_A": 3.11, "Voronoi_volume_A3": 11.9}, "nearest_atom_to_that_site_now_A": 2.22, "Ru_to_that_A": 2.22, "over_the_lowest_form_eV": {"r²SCAN": 1.28}}], "lowest_form_over_the_lowest_state_of_Ru_here_eV": {"r²SCAN": 0.14, "PBEsol": 0.16, "RPBE": 0.07}, "main_hops": [{"hop": 1, "between_forms": ["H", "G"], "atoms_that_move_A": [["Cu", 2.31], ["Ru", 1.98]], "Ru_at_the_top": {"height_A": 1.1, "neighbours_A": {"Cu": [2.44, 2.48, 2.48, 2.56, 2.58, 2.64, 2.65, 2.66, 2.74, 2.99, 3.04]}, "next_atom_beyond_those_A": 3.18, "Voronoi_volume_A3": 13.8, "Bader_charge_e": -0.14, "moment_muB": 0.52}, "top_over_its_two_ends_eV": {"r²SCAN": [0.33, 0.76]}, "top_over_the_lowest_form_eV": {"r²SCAN": 1.47}}, {"hop": 2, "between_forms": ["I", "F"], "atoms_that_move_A": [["Cu", 2.22], ["Cu", 2.19]], "Cu_at_the_top": {"height_A": 2.0, "neighbours_A": {"Cu": [2.37, 2.44, 2.44, 2.5, 2.59, 2.69, 2.71, 2.79], "Ru": [2.65]}, "next_atom_beyond_those_A": 3.26, "Voronoi_volume_A3": 14.1, "Bader_charge_e": 0.06, "moment_muB": 0.01}, "top_over_its_two_ends_eV": {"r²SCAN": [0.27, 1.23]}, "top_over_the_lowest_form_eV": {"r²SCAN": 1.55}}], "lowest_route_along_[-111]": {"hops_in_a_repeat": 27, "repeat_A": {"[-111]": 4.13, "[2-57]": 5.26}, "highest_hop": 2, "migration_barrier_eV": {"r²SCAN": 1.55, "PBEsol": 1.62, "RPBE": 1.31}}, "lowest_route_along_[2-57]": {"hops_in_a_repeat": 27, "repeat_A": {"[-111]": 4.13, "[2-57]": 5.26}, "highest_hop": 2, "migration_barrier_eV": {"r²SCAN": 1.55, "PBEsol": 1.62, "RPBE": 1.31}}}, {"defect": "Ru as an interstitial, or on a site beside an interstitial Cu atom", "searched": {"PET-MAD": {"starts": 206, "forms": 45, "paths": 266}, "r²SCAN": {"forms": 10, "paths": 7, "further_tops_looked_at": 2}}, "forms": [{"form": "A", "Ru": {"height_A": 0.01, "neighbours_A": {"Cu": [2.5, 2.56, 2.59, 2.6, 2.66, 2.66, 2.66, 2.66, 2.68, 2.81, 2.83, 2.83, 2.84]}, "next_atom_beyond_those_A": 3.6, "Voronoi_volume_A3": 13.3, "from_the_nearest_Cu_site_A": 0.07, "Bader_charge_e": -0.14, "moment_muB": 0.93}, "Cu_atom_farthest_off_a_site": {"height_A": 1.12, "neighbours_A": {"Cu": [2.23, 2.31, 2.38, 2.42, 2.43, 2.44, 2.51, 2.53, 2.55, 2.71]}, "next_atom_beyond_those_A": 3.26, "Voronoi_volume_A3": 11.3, "from_the_nearest_Cu_site_A": 1.16}, "Ru_to_that_A": 4.53, "host_atoms_well_off_their_sites": 2, "over_the_lowest_form_eV": {"r²SCAN": 0.0}}, {"form": "B", "Ru": {"height_A": 0.01, "neighbours_A": {"Cu": [2.47, 2.57, 2.6, 2.6, 2.64, 2.64, 2.69, 2.7, 2.71, 2.72, 2.79, 2.79, 2.95, 2.97]}, "next_atom_beyond_those_A": 3.51, "Voronoi_volume_A3": 13.1, "from_the_nearest_Cu_site_A": 0.08, "Bader_charge_e": -0.16, "moment_muB": 0.56}, "Cu_atom_farthest_off_a_site": {"height_A": 1.12, "neighbours_A": {"Cu": [2.22, 2.31, 2.38, 2.42, 2.44, 2.45, 2.51, 2.54, 2.58], "Ru": [2.72]}, "next_atom_beyond_those_A": 3.24, "Voronoi_volume_A3": 11.3, "from_the_nearest_Cu_site_A": 1.15}, "Ru_to_that_A": 2.72, "host_atoms_well_off_their_sites": 2, "over_the_lowest_form_eV": {"r²SCAN": 0.02}}, {"form": "C", "Ru": {"height_A": 1.43, "neighbours_A": {"Cu": [2.49, 2.55, 2.58, 2.6, 2.6, 2.6, 2.61, 2.64, 2.67, 2.76, 2.78, 2.96, 2.96]}, "next_atom_beyond_those_A": 3.47, "Voronoi_volume_A3": 13.0, "from_the_nearest_Cu_site_A": 0.18, "Bader_charge_e": -0.18, "moment_muB": 0.72}, "Cu_atom_farthest_off_a_site": {"height_A": 1.12, "neighbours_A": {"Cu": [2.23, 2.3, 2.39, 2.41, 2.44, 2.46, 2.5, 2.52, 2.53, 2.76]}, "next_atom_beyond_those_A": 3.25, "Voronoi_volume_A3": 11.3, "from_the_nearest_Cu_site_A": 1.16}, "Ru_to_that_A": 4.32, "host_atoms_well_off_their_sites": 2, "over_the_lowest_form_eV": {"r²SCAN": 0.11}}, {"form": "D", "Ru": {"height_A": 1.0, "neighbours_A": {"Cu": [2.29, 2.43, 2.45, 2.47, 2.5, 2.54, 2.54, 2.62, 2.62, 2.67]}, "next_atom_beyond_those_A": 3.25, "Voronoi_volume_A3": 12.3, "from_the_nearest_Cu_site_A": 1.01, "Bader_charge_e": -0.22, "moment_muB": 0.0}, "Cu_atom_farthest_off_a_site": {"height_A": 1.28, "neighbours_A": {"Cu": [2.25, 2.33, 2.38, 2.42, 2.48, 2.5, 2.53, 2.57], "Ru": [2.29]}, "next_atom_beyond_those_A": 2.86, "Voronoi_volume_A3": 11.1, "from_the_nearest_Cu_site_A": 1.34}, "Ru_to_that_A": 2.29, "host_atoms_well_off_their_sites": 1, "over_the_lowest_form_eV": {"r²SCAN": 0.55}}], "lowest_form_over_the_lowest_state_of_Ru_here_eV": {"r²SCAN": 0.13, "PBEsol": 0.16, "RPBE": 0.13}, "main_hops": [{"hop": 1, "between_forms": ["one that isn't listed", "one that isn't listed"], "atoms_that_move_A": [["Ru", 2.36], ["Cu", 2.28], ["Cu", 1.95], ["Cu", 1.36]], "Ru_at_the_top": {"height_A": 2.14, "neighbours_A": {"Cu": [2.33, 2.37, 2.41, 2.44, 2.48, 2.56, 2.56, 2.63, 2.74, 2.85]}, "next_atom_beyond_those_A": 3.04, "Voronoi_volume_A3": 12.2, "Bader_charge_e": -0.22, "moment_muB": 0.36}, "top_over_the_lowest_form_eV": {"r²SCAN": 1.59}}, {"hop": 2, "between_forms": ["D", "C"], "atoms_that_move_A": [["Cu", 2.35], ["Ru", 2.27], ["Cu", 2.2], ["Cu", 1.23], ["Cu", 1.21]], "Ru_at_the_top": {"height_A": 0.9, "neighbours_A": {"Cu": [2.34, 2.41, 2.41, 2.55, 2.57, 2.66, 2.77, 2.78, 2.9, 2.95, 2.95]}, "next_atom_beyond_those_A": 3.26, "Voronoi_volume_A3": 13.7, "Bader_charge_e": -0.07, "moment_muB": 1.07}, "top_over_its_two_ends_eV": {"r²SCAN": [1.04, 1.49]}, "top_over_the_lowest_form_eV": {"r²SCAN": 1.59}}], "lowest_route_along_[-111]": {"hops_in_a_repeat": 6, "repeat_A": {"[-111]": 2.06, "[2-57]": 5.26}, "highest_hop": 2, "migration_barrier_eV": {"r²SCAN": 1.59, "PBEsol": 1.67, "RPBE": 1.39}}, "lowest_route_along_[2-57]": {"hops_in_a_repeat": 6, "repeat_A": {"[-111]": 2.06, "[2-57]": 5.26}, "highest_hop": 2, "migration_barrier_eV": {"r²SCAN": 1.59, "PBEsol": 1.67, "RPBE": 1.39}}}], "result": {"in the perfect crystal": {"carried_in_r²SCAN_by": "Ru in place of Cu, with one Cu vacancy", "activation_energy_eV": {"r²SCAN": 2.39, "PBEsol": 2.56, "RPBE": 2.2}}, "along [-111]": {"carried_in_r²SCAN_by": "Ru in place of Cu, with one Cu vacancy", "activation_energy_eV": {"r²SCAN": 1.7, "PBEsol": 1.78, "RPBE": 1.38}}, "along [2-57]": {"carried_in_r²SCAN_by": "Ru in place of Cu, with one Cu vacancy", "activation_energy_eV": {"r²SCAN": 1.7, "PBEsol": 1.78, "RPBE": 1.38}}, "segregation_energy_eV_negative_if_bound": {"r²SCAN": -0.12, "PBEsol": -0.12, "RPBE": 0.01}, "easiest_top_over_the_lowest_state_in_the_perfect_crystal_eV": {"r²SCAN": 1.58, "PBEsol": 1.66, "RPBE": 1.39}, "easiest_direction_less_the_perfect_crystal_eV": {"r²SCAN": -0.7, "PBEsol": -0.78, "RPBE": -0.82}, "agreement": "The methods agree on the sign. In r²SCAN, PBEsol and RPBE the activation energy is lower along the boundary. They span 0.12 eV, or 15% of the largest.", "with_the_segregation_energy_counted": {"about": "That difference plus the segregation energy is the change in the activation energy of the flux of Ru, while it's dilute and in equilibrium with the perfect crystal. A strongly bound one soon fills its sites, and then gains less.", "easiest_direction_less_the_perfect_crystal_eV": {"r²SCAN": -0.82, "PBEsol": -0.91, "RPBE": -0.81}, "agreement": "The methods agree on the sign. In r²SCAN, PBEsol and RPBE that flux has a lower activation energy along the boundary. They span 0.10 eV, or 11% of the largest."}, "log10_rates": {"about": "The common logarithm of (kT/h) exp(−E/kT), per second, with that activation energy as E. The prefactor is assumed, and entropies and correlation are left out, so it may be off by a few powers of ten.", "at_100_C": {"easiest direction": {"r²SCAN": -10.1, "PBEsol": -11.2, "RPBE": -5.7, "spread": 5.5}, "perfect crystal": {"r²SCAN": -19.4, "PBEsol": -21.7, "RPBE": -16.8, "spread": 4.9}}, "at_400_C": {"easiest direction": {"r²SCAN": 0.4, "PBEsol": -0.2, "RPBE": 2.8, "spread": 3.0}, "perfect crystal": {"r²SCAN": -4.7, "PBEsol": -6.0, "RPBE": -3.3, "spread": 2.7}}}}, "structures": {"of": "Ru in place of Cu, with one Cu vacancy, at the boundary, relaxed in r²SCAN", "cell_A": [[8.2576, 5.2632, 0.0], [-2.0644, 10.5264, 0.0], [0.0, 0.0, 24.3957]], "boundary_at_z_A": 12.2, "symbols": "Cu Cu Cu Cu Cu Cu Cu Cu Cu Cu Cu Cu Cu Cu Cu Cu Cu Cu Cu Cu Cu Cu Cu Cu Cu Cu Cu Cu Cu Cu Cu Cu Cu Cu Cu Cu Cu Cu Cu Cu Cu Cu Cu Cu Cu Cu Cu Cu Cu Cu Cu Cu Cu Cu Cu Cu Cu Cu Cu Cu Cu Cu Cu Cu Cu Cu Cu Cu Cu Cu Cu Cu Cu Cu Cu Cu Cu Cu Cu Cu Cu Cu Cu Cu Cu Cu Cu Cu Cu Cu Cu Cu Cu Cu Cu Cu Cu Cu Cu Cu Cu Cu Cu Cu Cu Cu Cu Cu Cu Cu Cu Cu Cu Cu Cu Cu Cu Cu Cu Cu Cu Cu Cu Cu Cu Cu Cu Cu Cu Cu Cu Cu Cu Cu Cu Cu Cu Cu Cu Cu Cu Cu Cu Cu Cu Cu Cu Cu Cu Cu Cu Cu Cu Cu Cu Cu Cu Cu Cu Cu Cu Cu Cu Cu Cu Cu Cu Cu Cu Cu Cu Cu Cu Cu Cu Cu Cu Cu Cu Cu Cu Cu Cu Cu Cu Cu Cu Cu Cu Cu Cu Cu Cu Cu Cu Cu Cu Cu Cu Cu Cu Cu Ru", "lowest_form_A": [[6.18, 1.46, 0.0], [4.1, 2.84, 0.0], [1.8, 4.2, 0.0], [1.98, 0.0, 0.0], [4.14, 0.5, 1.17], [2.09, 2.03, 1.32], [6.15, 3.35, 1.59], [6.15, 3.35, 22.8], [2.09, 2.03, 23.08], [4.14, 0.5, 23.23], [8.25, 6.72, 0.0], [6.16, 8.1, 0.0], [3.86, 9.46, 0.0], [4.05, 5.27, 0.0], [6.21, 5.77, 1.17], [4.15, 7.3, 1.32], [8.21, 8.61, 1.59], [8.21, 8.61, 22.8], [4.15, 7.3, 23.08], [6.21, 5.77, 23.23], [10.31, 11.99, 0.0], [8.23, 13.37, 0.0], [5.92, 14.73, 0.0], [6.11, 10.53, 0.0], [8.27, 11.03, 1.17], [6.22, 12.56, 1.32], [10.28, 13.88, 1.59], [10.28, 13.88, 22.8], [6.22, 12.56, 23.08], [8.27, 11.03, 23.23], [4.13, 4.71, 2.22], [6.24, 0.91, 2.4], [4.14, 2.34, 2.76], [2.03, 3.76, 3.08], [6.21, 5.16, 3.53], [2.08, 1.34, 3.82], [6.19, 2.74, 4.16], [4.12, 4.15, 4.59], [6.2, 0.32, 4.88], [4.14, 1.74, 5.24], [2.05, 3.14, 5.59], [6.18, 4.56, 5.98], [2.06, 0.72, 6.27], [6.19, 2.15, 6.67], [4.12, 3.56, 7.03], [2.05, 4.96, 7.35], [4.13, 1.14, 7.66], [2.04, 2.54, 8.08], [6.17, 3.97, 8.48], [2.04, 0.12, 8.69], [6.21, 1.54, 9.18], [4.1, 2.94, 9.49], [2.0, 4.38, 9.81], [4.1, 0.59, 10.02], [2.05, 1.93, 10.62], [6.16, 3.31, 10.94], [4.11, 4.78, 11.06], [8.21, 3.89, 12.2], [2.03, 3.84, 12.2], [6.42, 1.05, 12.18], [4.11, 4.78, 13.35], [6.16, 3.31, 13.45], [2.05, 1.92, 13.77], [4.1, 0.58, 14.38], [1.99, 4.38, 14.58], [4.1, 2.94, 14.91], [6.21, 1.53, 15.21], [2.03, 0.12, 15.71], [6.17, 3.97, 15.91], [2.04, 2.53, 16.31], [4.13, 1.14, 16.74], [2.05, 4.95, 17.04], [4.11, 3.56, 17.37], [6.19, 2.15, 17.73], [2.06, 0.72, 18.12], [6.18, 4.56, 18.41], [2.05, 3.14, 18.8], [4.14, 1.74, 19.16], [6.2, 0.32, 19.52], [4.11, 4.15, 19.81], [6.19, 2.74, 20.24], [2.08, 1.34, 20.58], [6.21, 5.16, 20.86], [2.03, 3.76, 21.31], [4.14, 2.34, 21.63], [6.24, 0.91, 21.99], [4.13, 4.71, 22.17], [6.19, 9.96, 2.22], [8.31, 6.17, 2.4], [6.2, 7.6, 2.77], [4.09, 9.03, 3.08], [8.27, 10.41, 3.52], [4.14, 6.61, 3.83], [8.25, 7.99, 4.16], [6.17, 9.4, 4.58], [8.26, 5.57, 4.88], [6.2, 6.98, 5.26], [4.11, 8.42, 5.59], [8.24, 9.8, 5.95], [4.13, 6.0, 6.3], [8.25, 7.38, 6.66], [6.17, 8.79, 7.02], [4.1, 10.24, 7.36], [6.2, 6.38, 7.76], [4.11, 7.82, 8.07], [8.22, 9.18, 8.42], [4.14, 5.41, 8.74], [8.26, 6.75, 9.18], [6.15, 8.15, 9.5], [4.05, 9.64, 9.82], [6.29, 5.81, 10.42], [4.15, 7.17, 10.59], [8.2, 8.52, 10.89], [6.15, 10.03, 11.03], [8.29, 10.57, 12.2], [4.13, 9.03, 12.2], [6.17, 7.64, 12.19], [8.39, 6.33, 12.18], [6.15, 10.03, 13.36], [8.19, 8.51, 13.5], [4.15, 7.16, 13.8], [6.3, 5.8, 13.97], [4.04, 9.63, 14.58], [6.15, 8.14, 14.89], [8.26, 6.74, 15.21], [4.14, 5.4, 15.66], [8.21, 9.17, 15.98], [4.11, 7.81, 16.33], [6.2, 6.37, 16.63], [4.1, 10.24, 17.04], [6.17, 8.79, 17.38], [8.25, 7.37, 17.73], [4.13, 5.99, 18.09], [8.24, 9.8, 18.44], [4.11, 8.41, 18.81], [6.2, 6.98, 19.13], [8.26, 5.57, 19.52], [6.17, 9.39, 19.82], [8.25, 7.99, 20.24], [4.14, 6.61, 20.57], [8.27, 10.41, 20.87], [4.09, 9.02, 21.32], [6.2, 7.6, 21.62], [8.31, 6.17, 22.0], [6.19, 9.96, 22.18], [8.26, 15.23, 2.22], [10.37, 11.43, 2.4], [8.27, 12.86, 2.76], [6.15, 14.29, 3.08], [10.34, 15.69, 3.52], [6.21, 11.86, 3.81], [10.32, 13.26, 4.14], [8.24, 14.66, 4.57], [10.33, 10.84, 4.88], [8.26, 12.25, 5.22], [6.17, 13.66, 5.58], [10.31, 15.08, 5.95], [6.18, 11.24, 6.27], [10.32, 12.66, 6.63], [8.23, 14.07, 6.99], [6.17, 15.48, 7.34], [8.25, 11.65, 7.63], [6.17, 13.05, 8.08], [10.28, 14.47, 8.4], [6.15, 10.64, 8.7], [10.34, 12.03, 9.1], [8.23, 13.46, 9.44], [6.16, 14.88, 9.8], [8.24, 11.1, 9.98], [6.22, 12.46, 10.65], [10.27, 13.72, 10.86], [8.22, 15.3, 11.04], [10.4, 15.68, 12.2], [8.26, 12.99, 12.19], [10.58, 11.59, 12.19], [8.22, 15.3, 13.36], [10.27, 13.71, 13.53], [6.22, 12.46, 13.74], [8.23, 11.09, 14.42], [6.15, 14.87, 14.59], [8.23, 13.45, 14.95], [10.34, 12.03, 15.29], [6.15, 10.63, 15.7], [10.28, 14.46, 15.99], [6.17, 13.05, 16.32], [8.25, 11.64, 16.76], [6.17, 15.47, 17.05], [8.23, 14.06, 17.4], [10.32, 12.66, 17.77], [6.18, 11.24, 18.12], [10.31, 15.08, 18.45], [6.17, 13.66, 18.82], [8.26, 12.25, 19.18], [10.33, 10.83, 19.51], [8.24, 14.66, 19.82], [10.32, 13.26, 20.25], [6.2, 11.86, 20.59], [10.34, 15.68, 20.87], [6.15, 14.28, 21.32], [8.27, 12.86, 21.64], [10.37, 11.43, 21.99], [8.26, 15.23, 22.18], [4.12, 2.38, 12.19]], "top_of_the_easiest_route_A": [[6.18, 1.46, 0.0], [4.1, 2.84, 0.0], [1.8, 4.2, 0.0], [1.98, 0.0, 0.0], [4.14, 0.5, 1.17], [2.09, 2.03, 1.32], [6.15, 3.35, 1.59], [6.15, 3.35, 22.8], [2.09, 2.03, 23.08], [4.14, 0.5, 23.23], [8.25, 6.72, 0.0], [6.16, 8.1, 0.0], [3.86, 9.46, 0.0], [4.05, 5.27, 0.0], [6.21, 5.77, 1.17], [4.15, 7.3, 1.32], [8.21, 8.61, 1.59], [8.21, 8.61, 22.8], [4.15, 7.3, 23.08], [6.21, 5.77, 23.23], [10.31, 11.99, 0.0], [8.23, 13.37, 0.0], [5.92, 14.73, 0.0], [6.11, 10.53, 0.0], [8.27, 11.03, 1.17], [6.22, 12.56, 1.32], [10.28, 13.88, 1.59], [10.28, 13.88, 22.8], [6.22, 12.56, 23.08], [8.27, 11.03, 23.23], [4.12, 4.72, 2.22], [6.23, 0.94, 2.41], [4.13, 2.36, 2.75], [2.01, 3.78, 3.06], [6.19, 5.19, 3.52], [2.06, 1.36, 3.81], [6.17, 2.78, 4.16], [4.08, 4.19, 4.56], [6.17, 0.37, 4.89], [4.1, 1.78, 5.21], [2.01, 3.18, 5.57], [6.15, 4.62, 5.94], [2.0, 0.76, 6.27], [6.15, 2.21, 6.68], [4.07, 3.62, 6.97], [1.99, 5.02, 7.33], [4.07, 1.22, 7.6], [2.0, 2.58, 8.04], [6.11, 4.07, 8.4], [2.03, 0.16, 8.72], [4.03, 3.08, 9.38], [1.95, 4.4, 9.79], [2.07, 1.94, 10.61], [6.23, 2.43, 10.2], [4.02, 4.9, 10.97], [6.24, 4.57, 11.82], [2.12, 3.81, 12.17], [4.33, 2.53, 11.96], [6.5, 0.99, 12.23], [4.2, 4.67, 13.31], [6.24, 3.08, 13.62], [2.21, 1.84, 13.67], [4.18, 0.47, 14.52], [2.08, 4.27, 14.56], [4.16, 2.86, 14.95], [6.28, 1.41, 15.35], [2.1, 0.04, 15.74], [6.22, 3.88, 15.99], [2.11, 2.45, 16.3], [4.19, 1.08, 16.82], [2.11, 4.88, 17.03], [4.16, 3.5, 17.4], [6.24, 2.08, 17.8], [2.11, 0.66, 18.15], [6.23, 4.5, 18.45], [2.09, 3.08, 18.8], [4.17, 1.69, 19.2], [6.23, 0.27, 19.55], [4.15, 4.11, 19.82], [6.22, 2.7, 20.27], [2.1, 1.3, 20.6], [6.23, 5.13, 20.88], [2.05, 3.73, 21.3], [4.15, 2.32, 21.65], [6.25, 0.88, 22.02], [4.14, 4.69, 22.18], [6.19, 10.0, 2.22], [8.3, 6.18, 2.4], [6.19, 7.63, 2.74], [4.08, 9.06, 3.07], [8.26, 10.45, 3.52], [4.12, 6.65, 3.8], [8.23, 8.03, 4.14], [6.15, 9.46, 4.57], [8.23, 5.61, 4.88], [6.16, 7.06, 5.21], [4.07, 8.47, 5.57], [8.21, 9.86, 5.94], [4.08, 6.06, 6.25], [8.21, 7.44, 6.63], [6.12, 8.91, 6.98], [4.06, 10.34, 7.38], [6.16, 6.49, 7.63], [4.08, 7.9, 8.04], [8.18, 9.23, 8.38], [4.07, 5.49, 8.65], [8.26, 6.79, 9.13], [6.15, 8.28, 9.4], [4.12, 9.71, 9.82], [6.15, 5.98, 10.02], [4.12, 7.28, 10.53], [8.2, 8.47, 10.89], [6.2, 9.99, 11.06], [8.37, 10.5, 12.19], [4.15, 9.04, 12.22], [6.18, 7.5, 12.16], [8.37, 6.19, 12.1], [6.25, 9.89, 13.38], [8.29, 8.38, 13.45], [4.21, 7.11, 13.79], [6.34, 5.7, 14.06], [4.15, 9.56, 14.62], [6.24, 8.04, 14.9], [8.36, 6.66, 15.19], [4.2, 5.32, 15.64], [8.29, 9.08, 15.97], [4.18, 7.72, 16.33], [6.28, 6.29, 16.64], [4.16, 10.15, 17.09], [6.23, 8.71, 17.39], [8.31, 7.31, 17.73], [4.18, 5.92, 18.1], [8.29, 9.74, 18.44], [4.15, 8.34, 18.83], [6.24, 6.93, 19.14], [8.3, 5.53, 19.54], [6.21, 9.35, 19.82], [8.28, 7.95, 20.24], [4.17, 6.56, 20.58], [8.29, 10.38, 20.88], [4.11, 8.99, 21.32], [6.22, 7.57, 21.62], [8.32, 6.15, 22.01], [6.2, 9.94, 22.18], [8.25, 15.25, 2.22], [10.36, 11.45, 2.4], [8.25, 12.88, 2.75], [6.14, 14.31, 3.08], [10.32, 15.71, 3.52], [6.19, 11.91, 3.82], [10.29, 13.3, 4.14], [8.21, 14.69, 4.58], [10.3, 10.88, 4.86], [8.23, 12.29, 5.22], [6.14, 13.71, 5.61], [10.27, 15.12, 5.95], [6.14, 11.32, 6.3], [10.27, 12.7, 6.63], [8.19, 14.11, 7.02], [6.14, 15.52, 7.38], [8.19, 11.72, 7.65], [6.07, 13.12, 8.18], [10.27, 14.52, 8.4], [6.1, 10.75, 8.74], [10.3, 12.1, 9.13], [8.21, 13.5, 9.48], [6.04, 14.9, 9.94], [8.26, 11.09, 9.98], [6.4, 12.39, 10.77], [10.3, 13.86, 10.89], [8.26, 15.34, 11.07], [10.39, 15.86, 12.3], [6.32, 14.23, 12.3], [8.4, 12.93, 12.25], [10.62, 11.62, 12.19], [8.28, 15.22, 13.41], [10.36, 13.75, 13.56], [6.3, 12.3, 13.82], [8.33, 10.98, 14.42], [6.21, 14.76, 14.65], [8.31, 13.36, 14.97], [10.42, 11.96, 15.26], [6.24, 10.54, 15.72], [10.36, 14.37, 16.05], [6.24, 12.97, 16.37], [8.32, 11.57, 16.77], [6.23, 15.41, 17.08], [8.29, 13.99, 17.43], [10.38, 12.58, 17.77], [6.23, 11.18, 18.14], [10.35, 15.01, 18.48], [6.22, 13.61, 18.84], [8.3, 12.19, 19.18], [10.37, 10.78, 19.51], [8.27, 14.62, 19.84], [10.34, 13.21, 20.26], [6.23, 11.83, 20.6], [10.35, 15.65, 20.89], [6.17, 14.26, 21.32], [8.28, 12.84, 21.64], [10.38, 11.4, 22.0], [8.26, 15.21, 22.19], [4.24, 0.69, 10.01]]}, "notes_on_the_results": {"doubts": ["For Ru as an interstitial, or on a site beside an interstitial Cu atom, at the boundary: its highest hop along [-111] moves 5 atoms at once, by 9.3 Å in all, in a cell only 9.8 Å wide, so its barrier may depend on that width.", "For Ru as an interstitial, or on a site beside an interstitial Cu atom, at the boundary: its highest hop along [2-57] moves 5 atoms at once, by 9.3 Å in all, in a cell only 9.8 Å wide, so its barrier may depend on that width."]}, "run_times": ["search for forms and paths on the learned potential PET-MAD, 22 runs (107 to 205 atoms): 1 to 2,925 s each on 8 vCPUs (AMD EPYC, AMD EPYC 9755, Intel Xeon).", "search for forms and paths on the learned potential PET-MAD, 3 runs (203 to 205 atoms): 49 to 6,016 s each on 16 vCPUs (AMD EPYC 9755, Intel Xeon Platinum 8375C).", "force constants on the learned potential PET-MAD, from which DFT's optimiser starts, 50 runs (203 to 205 atoms): 70 to 210 s each on 8 vCPUs (AMD EPYC 9755).", "r²SCAN relaxations of forms, paths and saddles in the DFT code, 56 runs (203 to 205 atoms): 19 to 447 s each on one H100.", "r²SCAN single point, with a search for lower electronic states, in the DFT code, 28 runs (107 to 205 atoms): 31 to 77 s each on one H100.", "PBEsol stresses of the perfect crystal, for its lattice, in the DFT code (1 atoms): 4 s on 16 vCPUs (AMD EPYC).", "PBEsol single point, with a search for lower electronic states, in the DFT code, 14 runs (107 to 205 atoms): 20 to 42 s each on one H100.", "RPBE stresses of the perfect crystal, for its lattice, in the DFT code (1 atoms): 5 s on 16 vCPUs (AMD EPYC).", "RPBE single point, with a search for lower electronic states, in the DFT code, 14 runs (107 to 205 atoms): 22 to 48 s each on one H100.", "r²SCAN single point, with a search for lower electronic states, in the DFT code (204 atoms): 58 s on one H200.", "PBEsol single point, with a search for lower electronic states, in the DFT code (204 atoms): 28 s on one H200.", "RPBE single point, with a search for lower electronic states, in the DFT code (204 atoms): 30 s on one H200.", "r²SCAN relaxations of forms, paths and saddles in the DFT code, 7 runs (107 to 108 atoms): 572 to 1,474 s each on 8 vCPUs (AMD EPYC 9755).", "r²SCAN single point, with a search for lower electronic states, in the DFT code (108 atoms): 371 s on 16 vCPUs (AMD EPYC).", "PBEsol single point, with a search for lower electronic states, in the DFT code (108 atoms): 311 s on 8 vCPUs (AMD EPYC).", "RPBE single point, with a search for lower electronic states, in the DFT code (108 atoms): 339 s on 8 vCPUs (AMD EPYC)."]}